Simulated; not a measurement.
{"molecule": "YMe2(OH)", "what": "The cross section and rate for the ionisation of hydroxodimethylyttrium by electrons, with its polarisability, in the gas", "formula": "C2H7OY", "ligands": {"Me": "methyl", "OH": "hydroxo"}, "about": "Each species is calculated as one molecule in vacuum, in its lowest form found. Molecules are chosen to fill series, and some have never been made.", "series": ["The ions of MMe2(OH), in the gas", "The ions of Y(OH)X2, in the gas", "The ions of YMe₃₋ₙ(OH)ₙ, in the gas"], "method": {"structure": "The lowest form found of the neutral, a singlet, from starts that the learned potential OrbMol-v2 proposed. It was relaxed in ωB97X-D3(BJ), in PySCF.", "cross_section": "The binary-encounter-Bethe (BEB) model of Kim and Rudd (Phys. Rev. A 50, 3954), a formula with no fitted constant, on the binding and kinetic energies of Hartree–Fock orbitals from PySCF 2.15.1. Those are in def2-TZVP. The level with the largest share (100%) of the orbital that ωB97X-D3(BJ)'s ion lacks is moved to ωB97M-V's vertical ionisation energy, as is any that lies above that, and the others keep Hartree–Fock's energies, which are often too deep. The rates depend strongly on those levels, so they're rougher than the peak. It's the total over all the ions that a collision gives, but leaves out excitation followed by autoionisation. Orbitals of like energies are listed together. Atoms beyond Ne have that basis uncontracted, and SBKJC core potentials, after Huo and Kim (Chem. Phys. Lett. 319, 576). Ionisation from those cores is left out.", "on_G₀W₀'s_levels": "The same sum, on ωB97X-D3(BJ)'s orbitals in that basis, with their binding energies from PySCF's G₀W₀ (density-fitted, by analytic continuation), and with no level moved. Each estimates a band of the photoelectron spectrum, without spin–orbit coupling, though beyond about 20 eV a real band often breaks up into satellites. Levels that DFT puts deeper than 40 eV only keep DFT's energies, and are marked so. A level's make-up is Löwdin's, in the free atoms' orbitals.", "dipole_and_polarisability": "ωB97M-V without its VV10 term, in PySCF, with all electrons in x2c-TZVPPall and diffuse functions. The polarisability is the electronic part alone, from the dipole in small static fields."}, "checks_against_measurements": ["On 1 measured peak cross section of a transition metal's compound, BEB on Hartree–Fock's levels is off by 0.30 Å² (2.0%), but that is too few to judge. BEB on G₀W₀'s levels is off by 9.7%.", "The rates, and the cross sections away from the peak, aren't checked.", "On 23 measured first photoelectron bands of transition metals' compounds (mostly closed shells), G₀W₀ is off by a mean of 0.25 eV (2.6%) and at most 0.7 eV, which passes the limit of 5% that was set beforehand. Their deeper levels aren't checked.", "On 16 measured polarisabilities (of hydrides, halides, three metallocenes and OsO4), ωB97M-V is off by a mean of 0.31 Å³ (3.6%), which passes the limit of 6% that was set beforehand, as do its trends. It had no case like this one, so this counts as unchecked."], "vertical_ionisation_energy_eV": {"ωB97M-V": 8.45, "PBE0-D3(BJ)": 8.07, "r²SCAN-D4": 7.82, "B2GP-PLYP-D3(BJ)": 8.26, "CCSD(T)": 8.46}, "Hartree–Fock_orbitals_[binding_eV,kinetic_eV,electrons]": [[9.1, 30.9, 2, "moved to the ionisation energy"], [9.7, 27.4, 2], [12.8, 54.8, 4], [13.6, 24.6, 8], [17.2, 54.6, 2], [23.7, 32.4, 4], [32.9, 62.2, 2], [35.2, 36.2, 4], [36.7, 47.6, 2], [60.4, 24.4, 2], [303.5, 435.9, 4], [558.2, 794.4, 2]], "BEB_cross_section_Å²": {"10 eV": 0.361, "12 eV": 1.08, "15 eV": 2.61, "20 eV": 5.59, "30 eV": 9.38, "50 eV": 12.4, "70 eV": 13.0, "100 eV": 12.6, "200 eV": 9.94, "500 eV": 5.83, "1000 eV": 3.53}, "its_peak": {"eV": 72, "Å²": 13.0}, "BEB_rate_coefficient_for_Maxwellian_electrons_m³_per_s": {"kT = 2 eV": {"value": 5.6e-16, "with_the_methods'_highest_and_lowest_ionisation_energies": [5.6e-16, 7.4e-16]}, "kT = 3 eV": {"value": 3.8e-15, "with_the_methods'_highest_and_lowest_ionisation_energies": [3.7e-15, 4.5e-15]}, "kT = 5 eV": {"value": 2.1e-14, "with_the_methods'_highest_and_lowest_ionisation_energies": [2.1e-14, 2.3e-14]}, "kT = 10 eV": {"value": 9.8e-14, "with_the_methods'_highest_and_lowest_ionisation_energies": [9.8e-14, 1e-13]}}, "on_G₀W₀'s_levels": {"G₀W₀_levels_[binding_eV,kinetic_eV,electrons,make-up]": [[8.5, 32.2, 2, "75% C 2p"], [9.1, 27.9, 2, "73% C 2p"], [11.4, 55.5, 4, "88% O 2p"], [13.0, 25.0, 8, "57% C 2p, 38% H 1s"], [15.8, 56.2, 2, "68% O 2p"], [20.8, 33.2, 4, "50% C 2s, 42% H 1s"], [28.9, 70.9, 2, "62% O 2s"], [32.3, 36.2, 4, "98% Y 4p"], [32.8, 39.3, 2, "83% Y 4p"], [53.5, 24.5, 2, "97% Y 4s", "DFT's"], [277.7, 435.5, 4, "99% C 1s", "DFT's"], [521.9, 793.8, 2, "100% O 1s", "DFT's"]], "BEB_cross_section_Å²": {"10 eV": 0.475, "12 eV": 1.31, "15 eV": 3.34, "20 eV": 6.61, "30 eV": 10.8, "50 eV": 13.9, "70 eV": 14.5, "100 eV": 14.0, "200 eV": 10.9, "500 eV": 6.38, "1000 eV": 3.86}, "its_peak": {"eV": 70, "Å²": 14.5}, "BEB_rate_coefficient_for_Maxwellian_electrons_m³_per_s": {"kT = 2 eV": 7e-16, "kT = 3 eV": 4.6e-15, "kT = 5 eV": 2.5e-14, "kT = 10 eV": 1.1e-13}, "agreement": "Its first level, at 8.46 eV, is within 1% of ωB97M-V's vertical ionisation energy. Its peak is 12% above that on Hartree–Fock's levels, and its rate at kT = 3 eV is 23% above theirs."}, "in_ωB97M-V": {"dipole_moment_D": 2.33, "mean_polarisability_Å³": 10.8}, "atoms_in_ωB97X-D3(BJ)_Å": "Y 0.000 0.000 0.000; C 0.227 -0.665 -2.264; H -0.310 -1.603 -2.468; H 1.258 -0.812 -2.611; H -0.208 0.082 -2.944; C -1.944 -0.794 1.098; H -2.780 -0.088 0.980; H -2.294 -1.745 0.672; H -1.844 -0.952 2.180; O 0.904 1.684 0.652; H 1.285 2.513 0.928", "run_times": ["ωB97X-D3(BJ) relaxations of a neutral species, with its vibrations, and its single points in four functionals and with spin–orbit coupling, and its ions at that structure, its Hartree–Fock orbitals and its dipole in small fields, in PySCF (11 atoms): 894 s on 4 vCPUs (AMD EPYC).", "ωB97X-D3(BJ) single points of a neutral and its cation, with the neutral's Hartree–Fock orbitals and G0W0 levels, in PySCF (11 atoms): 38 s on 4 vCPUs (AMD EPYC)."]}